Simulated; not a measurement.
{"formula": "CdGeP2", "space_group": "I-42d", "property": "relaxed structure and ground state", "method": {"name": "BEEF-vdW", "program": "VASP 6.6.1", "in_general": "The crystal is relaxed with density functional theory in VASP, a plane-wave PAW code, using BEEF-vdW, a nonlocal van der Waals functional that was trained on molecules, solids and surfaces, with spin. DFT starts from a learned potential's guess (PET-MAD or PET-OMat) where that lies near the starting structure, and from the starting structure too where the guess goes far. A few collinear magnetic orders are tried wherever a moment survives, and the relaxation keeps the starting symmetry unless such an order lowers it. All this is at 0 K, for perfectly ordered crystals, without zero-point energy, spin–orbit coupling or a Hubbard U. VASP gives the energies, forces and stresses, and our own optimiser moves the atoms and the cell, with the stress corrected for the finite cutoff."}, "values": {"volume_Å3_per_atom": 23.41, "density_g_per_cm3": 4.38, "formation_energy_eV_per_atom": -0.111, "band_gap_eV": 0.61, "least_direct_gap_eV": 0.61, "magnetic_order": "none"}, "structure": {"cell": {"a": 5.839, "c": 10.987}, "sites": [["Cd", "4a", 0, 0, 0], ["Ge", "4b", 0, 0, 0.5], ["P", "8d", 0.2834, 0.25, 0.125]], "relaxed_in": "BEEF-vdW", "starting_structure": "a measured one from the Crystallography Open Database", "before_relaxation": {"space_group": "I-42d", "cell": {"a": 5.738, "c": 10.765}, "sites": [["Cd", "4a", 0, 0, 0], ["Ge", "4b", 0, 0, 0.5], ["P", "8d", 0.2839, 0.25, 0.125]]}}, "measured": ["Measured at an unlisted temperature: a = 5.738 Å and c = 10.765 Å (Zeitschrift für Kristallographie 155, 319, 1981; COD 8103559). The relaxed volume is 5.7% larger. In the measured cell, the relaxed fractional coordinates put every atom within 0.01 Å of its measured place."], "notes_on_the_results": {"notes": ["Relaxed CdGeP₂: space group I-42d, 8 atoms in the primitive cell, 23.41 Å³ per atom, 4.38 g/cm³", "Neighbours: Cd has 4 P at 2.60 Å [CdP₄ tetrahedron, angles 106 to 116°]. Ge has 4 P at 2.37 Å [GeP₄ tetrahedron]. P has 2 Ge at 2.37 Å and 2 Cd at 2.60 Å.", "Formation energy: −0.111 eV per atom, from hcp Cd (space group P6_3/mmc), Ge (space group Fd-3m) and black P (space group Cmce; measured enthalpies start from red P or else from white P, which lies higher).", "Magnetism: no moments survive from a start with parallel spins.", "Band gap (BEEF-vdW): 0.61 eV, direct, at Γ."]}, "run_times": {"this_calculation": ["VASP, BEEF-vdW single point, 3 runs (8 atoms): from 26 s (32 k-points, spin-polarised, light settings) to 67 s (128 k-points) on 16 vCPUs (AMD EPYC), summing to 2.0 min.", "The learned potential PET-OMat, finite-difference Hessian to precondition DFT's relaxation (8 atoms): 9 s on 4 vCPUs (AMD EPYC).", "VASP, BEEF-vdW relaxation (8 atoms, 75 k-points, 3 steps): 64 s on 16 vCPUs (Intel Xeon).", "VASP, BEEF-vdW single point with band energies (8 atoms, 5×5×5 k-mesh, bands at 73 k-points): 66 s on 16 vCPUs (AMD EPYC).", "Together these used 68 vCPU-minutes."]}}